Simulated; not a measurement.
{"formula": "C8H12N6NiO2S2", "space_group": "P2_1/c", "property": "band gap", "method": {"name": "HSE06, without phonons or spin–orbit coupling", "program": "dft", "known_error": "In our tests on 44 magnetic insulators of 3d metals, HSE06 missed the measured gap, mostly an edge of absorption, by 0.7 eV on average, and was usually too wide."}, "notes": ["Excitations within a partly filled d shell can absorb light far below this gap.", "Coordinates of k are in the reciprocal axes of the conventional cell.", "The remaining notes are on the crystal's structure and ground state.", "r²SCAN+rVV10 can choose the wrong magnetic order, or give one to a crystal that really has none."], "values": {"band_gap_eV": 5.27, "gap_type": "indirect", "valence_top_at": "zone-boundary point k = (0.5, 0, 0)", "conduction_bottom_at": "zone-boundary point k = (0.5, 0.5, 0)", "least_direct_gap_eV": 5.31, "least_direct_gap_at": "zone-boundary point k = (0.5, 0, 0)"}, "structure": {"cell": {"a": 7.964, "b": 9.779, "c": 11.494, "beta": 128.73}, "sites": [["Ni", "2a", 0, 0, 0], ["C", "4e", 0.0851, 0.2026, 0.4499], ["C", "4e", 0.136, 0.0644, 0.3176], ["C", "4e", 0.2979, 0.1036, 0.7875], ["C", "4e", 0.372, 0.7347, 0.0018], ["O", "4e", 0.3081, 0.5185, 0.5633], ["N", "4e", 0.0197, 0.2028, 0.9724], ["N", "4e", 0.125, 0.0318, 0.2154], ["N", "4e", 0.1626, 0.092, 0.4383], ["H", "4e", 0.1979, 0.195, 0.7373], ["H", "4e", 0.201, 0.7127, 0.9363], ["H", "4e", 0.239, 0.0261, 0.7018], ["H", "4e", 0.3043, 0.065, 0.8794], ["H", "4e", 0.4085, 0.7193, 0.4335], ["H", "4e", 0.4644, 0.6413, 0.0557], ["S", "4e", 0.4373, 0.6478, 0.6449]], "relaxed_in": "r²SCAN+rVV10", "starting_structure": "a calculated one from the Materials Cloud three-dimensional crystals database, as copied in the data set Massive Atomic Diversity"}, "ground_state": {"method": "r²SCAN+rVV10", "program": "dft", "energy_above_hull_meV_per_atom": 319, "band_gap_eV": 3.19, "magnetic_order": "antiferromagnetic"}, "notes_on_the_results": {"notes": ["The remaining notes are on the crystal's structure and ground state.", "The spins lie 7.5 Å or more apart and hardly couple, so they would be paramagnetic at all but the lowest temperatures."]}, "run_times": {"this_property": ["HSE06 single point with band energies (62 atoms, 8 k-points, bands at 4 k-points, spin-polarised): 58 s on 32 vCPUs (AMD EPYC)."]}}